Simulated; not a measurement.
{"formula": "Na3MnBr6", "space_group": "C2/c", "property": "magnetic ordering temperature, exchange couplings and magnons", "method": {"name": "r²SCAN+U+rVV10 (U = 1.7 eV on Mn) fit to collinear orders' energies, with a classical Monte Carlo", "program": "The DFT code and UppASD 6.0.2", "known_error": "On oxides and fluorides with a U it was mostly too low, and came within a quarter of the measured ordering temperature for 7 of 9 in our first test but only 1 of 11 in a second, where it gave 0.1 to 2 times the measured one, and it was far too high for a ferromagnetic iodide."}, "notes": ["The couplings are from the energies of collinear orders, with the relaxed crystal held. 12 runs were made, in cells of up to 80 atoms. The k-meshes have 8 to 16 points.", "The Curie–Weiss temperature is much rougher than an ordering temperature, and can have the wrong sign where couplings compete.", "A coupling's neighbours are the number of such pairs that an atom of its first site has, on average.", "With the same couplings, quantum spins S would have mean-field and Curie–Weiss temperatures (S + 1)/S times as large as these classical ones.", "With a U the couplings and magnons may still be too strong. Classical spins order too low, which can hide that in the temperature.", "The remaining notes are on the crystal's structure and ground state.", "In our tests on five chlorides and bromides, the gap in r²SCAN with a U was up to 1.5 eV too narrow.", "r²SCAN+U+rVV10 can choose the wrong magnetic order, or give one to a crystal that really has none."], "structure": {"cell": {"a": 7.035, "b": 12.681, "c": 12.695, "beta": 92.48}, "sites": [["Na", "4e", 0, 0.0082, 0.25], ["Na", "8f", 0.0032, 0.3363, 0.961], ["Mn", "4e", 0, 0.3346, 0.25], ["Br", "8f", 0.1313, 0.1844, 0.1276], ["Br", "8f", 0.1582, 0.4759, 0.1287], ["Br", "8f", 0.2079, 0.1578, 0.6326]], "relaxed_in": "r²SCAN+U+rVV10 (U = 1.7 eV on Mn)", "starting_structure": "a calculated one from the Open Quantum Materials Database"}, "values": {"curie_temperature_K": 18, "mean_field_temperature_K": 27, "curie_weiss_temperature_K": 27, "model_keeps_the_order": true, "magnon_bandwidth_meV": 6.1, "spin_wave_stiffness_meV_Å2": 22, "exchange_stiffness_pJ_per_m": 0.13, "mean_spins_with_what_they_induce_μB": {"Mn": 4.0}, "chief_couplings": [{"pair": "Mn–Mn", "distance_Å": 7.03, "neighbours": 2, "J_meV": 0.27}, {"pair": "Mn–Mn", "distance_Å": 7.25, "neighbours": 4, "J_meV": 0.29}, {"pair": "Mn–Mn", "distance_Å": 7.44, "neighbours": 2, "J_meV": 2.09}, {"pair": "Mn–Mn", "distance_Å": 7.61, "neighbours": 2, "J_meV": 0.72}, {"pair": "Mn–Mn", "distance_Å": 7.69, "neighbours": 2, "J_meV": -0.2}]}, "ground_state": {"method": "r²SCAN+U+rVV10", "program": "dft", "energy_above_hull_meV_per_atom": 63, "magnetic_order": "ferromagnetic"}, "notes_on_the_results": {"notes": ["They are fitted to E = −Σ J e·e over pairs of unit vectors, so a positive J favours parallel spins. There are 5 couplings, out to 7.7 Å, which take in those of longer bonds. The fit misses the energies by 0.05 meV per spin, where those energies span 6.1 meV per spin.", "All of one atom's couplings add up to: Mn +6.92 meV.", "In the model this order is stable against every small turn, so no spiral, canting or other order lies lower.", "The magnons are from linear spin-wave theory without anisotropy. Their stiffness is the geometric mean of three principal values that run from 7.7 to 64 meV Å².", "The remaining notes are on the crystal's structure and ground state.", "The crystal's relaxation began in space group P-31c with 20 atoms in the primitive cell, and didn't keep that symmetry."]}, "run_times": {"this_property": ["r²SCAN+U+rVV10 single point, 12 runs (spin-polarised): from 27 s (40 atoms, 16 k-points) to 70 s (80 atoms, 8 k-points) on 16 vCPUs, summing to 9.3 min.", "UppASD, classical Heisenberg Monte Carlo temperature scan with the model's ground state and spin waves (4 spins and 24 couplings per cell, supercells of some thousands of spins): 23 s on 16 vCPUs (AMD EPYC).", "Together these used 2.6 vCPU-hours."]}}